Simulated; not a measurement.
{"formula": "Zr3MnRh2", "space_group": "P4/mmm", "property": "magnetic ordering temperature, exchange couplings and magnons", "method": {"name": "r²SCAN linear response, with a classical Monte Carlo", "program": "The DFT code and UppASD 6.0.2"}, "notes": ["The spins are turned slightly, with all the electrons free to relax, and the energy is mapped on E = −Σ J e·e over pairs of unit vectors, so a positive J favours parallel spins.", "The Curie–Weiss temperature is much rougher than an ordering temperature, and can have the wrong sign where couplings compete.", "A coupling's neighbours are the number of such pairs that an atom of its first site has, on average.", "An element's sites are numbered as they come in the structure.", "The remaining notes are on the crystal's structure and ground state.", "r²SCAN can give a metal moments that are too large, or that the real one lacks, and can choose the wrong order."], "caution": "Some of these results are doubtful; see the notes after them.", "values": {"neel_temperature_K": 1020, "mean_field_temperature_K": 1470, "curie_weiss_temperature_K": 1340, "model_keeps_the_order": true, "magnon_bandwidth_meV": 497, "fastest_magnon_speed_km_per_s": 31, "slowest_magnon_speed_km_per_s": 22, "mean_spins_with_what_they_induce_μB": {"Mn": 2.37}, "chief_couplings": [{"pair": "Mn–Mn", "distance_Å": 3.27, "neighbours": 4, "spins": "parallel", "J_meV": 69.2}, {"pair": "Mn–Mn", "distance_Å": 4.62, "neighbours": 4, "spins": "parallel", "J_meV": 6.8}, {"pair": "Mn–Mn", "distance_Å": 6.54, "neighbours": 4, "spins": "parallel", "J_meV": 12.2}, {"pair": "Mn–Mn", "distance_Å": 11.11, "neighbours": 8, "spins": "opposed", "J_meV": -0.6}]}, "structure": {"cell": {"a": 3.269, "c": 10.107}, "sites": [["Zr", "1a", 0, 0, 0], ["Zr", "2g", 0, 0, 0.3269], ["Mn", "1d", 0.5, 0.5, 0.5], ["Rh", "2h", 0.5, 0.5, 0.1566]], "relaxed_in": "r²SCAN", "starting_structure": "a calculated one from the Alexandria database"}, "ground_state": {"method": "r²SCAN", "program": "dft", "energy_above_hull_meV_per_atom": 59, "magnetic_order": "antiferromagnetic"}, "notes_on_the_results": {"notes": ["In this calculation it is a metal. The moment on Zr2 (0.53 μB) counts as induced, and not as a spin. Induced moments are by Hirshfeld's partitioning.", "All of one atom's couplings add up to: Mn +381 meV. In such a sum each counts as positive where it favours this order. The model fades them out between 12 and 24 Å, and each sum is of the faded ones, though the chief couplings are given whole. In the model, parallel spins lie 17 meV per spin above this order, with the structure held.", "In the model this order is stable against every small turn, so no spiral, canting or other order lies lower.", "The magnons are from linear spin-wave theory without anisotropy. The higher magnons would be broadened by the electrons' spin flips.", "The response is on a k-mesh of 675 points, with a smearing of 0.1 eV.", "A metal's distant couplings converge slowly. In our test on 142 metals of up to 16 atoms, by the force theorem, a k-mesh 1.5 times as fine, with the couplings faded out by 36 Å, changed the mean-field temperature by a median 1%. It changed those stiffnesses and magnon speeds that we would give as values by a median 3%, and one in ten by over 14%, and it reversed the order's stability against small turns in 9 of the metals."]}, "run_times": {"this_property": ["r²SCAN single point (12 atoms, 64 k-points, spin-polarised, light settings): 15 s on 4 vCPUs (AMD EPYC).", "r²SCAN single point with exchange couplings (12 atoms, 675 k-points, spin-polarised): 15 min on 8 vCPUs (Intel Xeon).", "UppASD, classical Heisenberg Monte Carlo temperature scan with the model's ground state and spin waves (2 spins and 540 couplings per cell, supercells of some thousands of spins): 5.6 min on 2 vCPUs (Intel Xeon).", "Together these used 2.2 vCPU-hours."]}}